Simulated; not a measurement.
{"formula": "BaAg2SnS4", "space_group": "I222", "property": "relaxed structure and ground state", "method": {"name": "HSEsol", "program": "dft", "in_general": "The crystal is relaxed with density functional theory in a plane-wave PAW code, using HSEsol, a hybrid of PBEsol with a quarter of exact exchange at short range, with spin. DFT starts from a learned potential's guess (PET-MAD or PET-OMat) where that lies near the starting structure, and from the starting structure too where the guess goes far. A few collinear magnetic orders are tried wherever a moment survives, and the relaxation keeps the starting symmetry unless such an order lowers it. All this is at 0 K, for perfectly ordered crystals, without zero-point energy, spin–orbit coupling, a Hubbard U or long-range dispersion forces. Here r²SCAN relaxes each crystal first and searches its magnetic orders. HSEsol then relaxes it again on a coarser k-mesh, and its energy is corrected to the usual mesh by the change that r²SCAN shows between the two. In HSE06, where we tested it, that leaves an error of about 2 meV per atom in an insulator, and up to 20 in a metal. Where both functionals give a crystal no moments and a gap of over 0.15 eV, and r²SCAN shows that the coarser mesh displaces its structure, that is corrected in the same way.", "caveats": ["HSEsol keeps HSE06's screening length, which HSE06's authors chose partly by its agreement with 13 solids' measured band gaps, and this crystal may have been among them."]}, "structure": {"cell": {"a": 6.787, "b": 7.114, "c": 8.088}, "sites": [["Ag", "4i", 0, 0, 0.3055], ["Ba", "2b", 0.5, 0, 0], ["Sn", "2d", 0, 0.5, 0], ["S", "8k", 0.2031, 0.3067, 0.17]], "relaxed_in": "HSEsol", "starting_structure": "a measured one from the Crystallography Open Database", "before_relaxation": {"space_group": "I222", "cell": {"a": 6.854, "b": 7.127, "c": 8.117}, "sites": [["Ag", "4i", 0, 0, 0.2959], ["Ba", "2b", 0.5, 0, 0], ["Sn", "2d", 0, 0.5, 0], ["S", "8k", 0.2016, 0.3057, 0.1681]]}}, "values": {"volume_Å3_per_atom": 24.41, "density_g_per_cm3": 5.1, "formation_energy_eV_per_atom": -0.9, "band_gap_eV": 1.25, "least_direct_gap_eV": 1.84, "magnetic_order": "none"}, "measured": ["Measured at an unlisted temperature: a = 6.854 Å, b = 7.127 Å and c = 8.117 Å (Teske and Vetter, Zeitschrift für anorganische und allgemeine Chemie 427, 200, 1976; COD 1509717). The relaxed volume is 1.5% smaller. In the measured cell, the relaxed fractional coordinates put every atom within 0.08 Å of its measured place."], "notes_on_the_results": {"notes": ["Relaxed BaAg₂SnS₄: space group I222, 8 atoms in the primitive cell, 24.41 Å³ per atom, 5.10 g/cm³", "Neighbours: Ag has 4 S (2 at 2.45 and 2 at 2.80 Å, the nearest two 171° apart) and 1 Ag at 3.15 Å [AgS₄, with angles of 90, 94, 134 and 171°]. Ba has 8 S (4 at 3.27 and 4 at 3.30 Å) [BaS₈ triangular dodecahedron]. Sn has 4 S at 2.38 Å [SnS₄ tetrahedron]. S has 1 Sn at 2.38 Å, 2 Ag at 2.45 and 2.80 Å and 2 Ba at 3.27 and 3.30 Å. The shortest Ag–Sn distance is 3.74 Å and Ag–Ba 3.89 Å.", "DFT ends in this structure both from the starting structure and from a learned potential's guess.", "Formation energy: −0.900 eV per atom, from fcc Ag (space group Fm-3m), bcc Ba (space group Im-3m), grey Sn (space group Fd-3m) and orthorhombic S₈ (space group Fddd).", "Magnetism: no moments. No lower state with moments came from a search in r²SCAN, or from a start with high spins in HSEsol.", "r²SCAN had relaxed the crystal to 25.39 Å³ per atom.", "Band gap (HSEsol): 1.25 eV, indirect, from the zone-boundary point k = (0, 0, 1) to Γ. The least direct gap is 1.84 eV, at the zone-boundary point k = (0, 0, 1). On this structure r²SCAN's gap is 0.79 eV, and its least direct gap is 1.30 eV. Here k is in the reciprocal axes of the conventional cell."]}, "run_times": {"this_calculation": ["r²SCAN single point, 7 runs (8 atoms): from 6 s (45 k-points) to 13 s (192 k-points) on 4 vCPUs (AMD EPYC), summing to 75 s.", "r²SCAN relaxation, 2 runs (8 atoms): 13 s (96 k-points, 4 steps) and 13 s (4×4×4 k-mesh, 5 steps) on 4 vCPUs (AMD EPYC).", "HSEsol single point, 6 runs (8 atoms): from 21 s (45 k-points) to 7.4 min (96 k-points) on 16 vCPUs (AMD EPYC), summing to 16 min.", "PBEsol+U single point (8 atoms, 16 k-points, spin-polarised): 8 s on 4 vCPUs (Intel Xeon).", "HSEsol relaxation (8 atoms, 45 k-points, 6 steps): 4.2 min on 16 vCPUs (AMD EPYC).", "r²SCAN single point with band energies, 2 runs (8 atoms, 5×5×5 k-mesh): 8 s (bands at 8 k-points) and 20 s (bands at 102 k-points) on 4 vCPUs (AMD EPYC).", "Together these used 5.5 vCPU-hours."]}}